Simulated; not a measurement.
{"formula": "PtIn6Ge2O9", "space_group": "Fm-3m", "property": "point defect", "of": {"defect": "O vacancy", "site": ["O", "4b", 0.5, 0.5, 0.5]}, "method": {"name": "r²SCAN supercell at one k-point, searched from several starting structures in PBEsol, corrected for its size, and set against HSE06's band edges", "program": "VASP 6.6.1, with our DFT code for the band edges and the permittivity, and pydefect 0.10.1 for the correction", "known_error": "Seven anion vacancies' levels were 0.6 eV from measured ones on average; formation energies were 0.5 eV off for Schottky and Frenkel pairs, nearly all in halides, and a like calculation of neutral oxygen vacancies was 0.8 eV off."}, "notes": ["In such a compound of Pt, HSE06's gap may be too wide as well as too narrow, and the levels' depths err with it. The edges' error also passes into the formation energies of charged states, and of those with a shallow or localised carrier.", "The remaining notes are on the crystal's structure and ground state.", "The gap of an oxide of Zn, Cd, In or tetravalent Sn in r²SCAN is often half the real one."], "caution": "Some of these results are doubtful; see the notes after them.", "structure": {"cell": {"a": 10.1}, "sites": [["Pt", "4a", 0, 0, 0], ["In", "24e", 0.2615, 0, 0], ["Ge", "8c", 0.25, 0.25, 0.25], ["O", "4b", 0.5, 0.5, 0.5], ["O", "32f", 0.3504, 0.3504, 0.3504]], "relaxed_in": "r²SCAN", "starting_structure": "a measured one from the Crystallography Open Database"}, "values": {"host_band_gap_eV": 2.55, "stable_charges": [2, 1, 0], "further_charges_may_be_stable": true, "transition_levels": [{"charges": "+2/+1", "above_valence_band_eV": 1.67, "below_conduction_band_eV": 0.88}, {"charges": "+1/0", "above_valence_band_eV": 1.98, "below_conduction_band_eV": 0.57}], "formation_energy_with_fermi_level_at_valence_band_top_eV": {"+2": -2.03, "+1": -0.36, "0": 1.62}, "formation_energy_with_fermi_level_in_mid_gap_eV": 0.52, "growth_for_these_energies": {"favours_the_defect": "most", "chemical_potentials_from_elements_at_0_K_eV": {"O": -2.96}, "in_equilibrium_with": ["elemental Ge", "solid PtIn₂ from the Materials Project", "solid PtIn₈O₈ (structure by analogy)"]}, "opposite_growth": {"chemical_potentials_from_elements_at_0_K_eV": {"O": -2.49}, "in_equilibrium_with": ["solid In₂O₃ from the Materials Project", "solid In₂Ge₂O₇ from the Materials Project", "solid Pt₃In₂Ge (structure by analogy)"], "adds_to_formation_energy_eV": 0.47}, "unpaired_electrons": {"+2": 0, "+1": 1, "0": 0}, "capture_of_a_carrier": {"charge_before": 1, "captures": "hole", "zero_phonon_line_eV": 1.67, "relaxation_energy_eV": 0.43, "mean_phonon_energy_meV": 61, "huang_rhys_factor": 7.0, "classical_barrier_to_nonradiative_capture_eV": 0.89, "emission_peak_if_radiative_eV": 1.24, "emission_width_at_300_K_eV": 0.42}}, "ground_state": {"method": "r²SCAN", "program": "our DFT code", "energy_above_hull_meV_per_atom": 0, "magnetic_order": "none"}, "notes_on_the_results": {"notes": ["Charges from +2 to 0 were calculated, in a supercell of 72 atoms whose images lie 10.1 Å apart. There, at one mean-value k-point, away from Γ, VASP relaxed six defect structures with PBEsol, and then, with r²SCAN, the best at each charge that the defect held. A relaxation stops, often at its first step in the second functional, once it is predicted to gain under 4 meV more in the first or 8 meV in the second, and that gain is counted. One that runs out of steps may have up to 50 meV left. The size correction (after Kumagai and Oba) uses a static permittivity of 18.4. Of two sites it is on the one that is lowest at a charge of +2, by 1.87 eV in PBEsol. Its other charges were started only there, and on another site its levels may differ.", "Aligned by the mean electrostatic potential, HSE06's valence-band top lies 0.32 eV below r²SCAN's, and its conduction-band bottom 0.22 eV above r²SCAN's, whose gap is 2.01 eV with the supercell's settings. These values leave out spin–orbit coupling, which narrows the ground state's gap by 0.09 eV. Unless it is said below, a deep level stays put while those edges move, so its depth changes by that edge's shift.", "At a charge of +2, its 6 nearest In (at first 2.41 Å away) move about 0.1 Å outwards, and its 8 nearest O (at first 2.62 Å away) move about 0.15 Å inwards. At a charge of +1, with one unpaired electron, its 6 nearest In (at first 2.41 Å away) move about 0.1 Å outwards, and its 8 nearest O (at first 2.62 Å away) move about 0.1 Å inwards. At a charge of 0, its 6 nearest In (at first 2.41 Å away) move about 0.05 Å outwards, and its 8 nearest O (at first 2.62 Å away) move about 0.05 Å inwards.", "At a charge of +1 the defect can capture a hole from the valence-band top, which frees 1.67 eV. The atoms then move, by 1.2 amu^½ Å in mass-weighted distance, and give 0.43 eV to phonons, so the emission peaks at 1.24 eV. Of that relaxation, 0.16 eV is the correction for the cell's size, mostly for the ions' polarisation beyond it. The motion and its forces are only those within the cell. By the forces that set off that motion, the phonons' mean energy is 61 meV, and so the Huang–Rhys factor is 7.0. That makes the band 0.38 eV wide at half its height in the cold, and 0.42 eV at 300 K. The two states' parabolas cross 0.89 eV up, which is the classical barrier to capture without light. Any error in HSE06's gap passes into these energies. Stiff modes rule the phonons' mean energy, so the Huang–Rhys factor is a lower bound. The hole is taken from its band's edge, though by this method it first traps itself in this crystal, by perhaps 0.28 eV, which would lower the zero-phonon line by as much. In our tests in GaN, this method's emission peaks were 0.15 to 0.9 eV too low.", "No run was made at a negative charge, since the search stops where PBEsol shows no level of the defect's own for more electrons, so such a state isn't ruled out.", "O₂ is taken as no richer than at 1000 K and 1 bar, and all else is at 0 K. With the Fermi level less than 1.01 eV above the valence-band top its energy is below zero, so it would form until it had pushed the Fermi level back."]}, "run_times": {"this_property": ["Our DFT code, r²SCAN single point (18 atoms, 4×4×4 k-mesh): 7 s on 4 vCPUs (AMD EPYC 9R45).", "Our DFT code, HSE06 single point with band energies (18 atoms, 4×4×4 k-mesh, bands at 1 k-point): 59 s on 16 vCPUs (AMD EPYC).", "Our DFT code, r²SCAN single point with band energies (18 atoms, 4×4×4 k-mesh, bands at 4 k-points): 13 s on 4 vCPUs (Intel Xeon Platinum 8259CL).", "Our DFT code, r²SCAN DFPT Γ-point phonons, permittivity and Born charges with their ground state (18 atoms, 4×4×4 k-mesh, further k-points of its own for the field's response): 40 s on 16 vCPUs (AMD EPYC).", "pydefect, finite-size charge corrections, 8 runs: 2 to 4 s each on 4 vCPUs (AMD EPYC), summing to 24 s.", "Its runs, timed or not, include those on the perfect crystal, and any on an element, but not those behind its hull of competing phases."]}}